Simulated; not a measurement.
{"formula": "TiSi", "space_group": "Pnma", "property": "dilute substitutional solute", "of": {"solute": "Ag"}, "method": {"name": "r²SCAN supercell, relaxed in a fixed cell and corrected for its strain", "program": "dft", "known_error": "In pure non-magnetic metals, plain r²SCAN missed 22 measured heats of solution by 0.13 eV on average and up to 0.5, 32 changes of volume by 0.6 Å³ and up to 3.8, with transition metals' the worst, and 18 bindings with a vacancy by 0.07 eV and up to 0.2, and all three heats at saturation were 0.3 to 0.7 eV too high; no compound was checked."}, "notes": ["One atom of Ag took the place of one of Si or Ti in a supercell of 64 atoms that repeats every 10.0 Å, and the atoms were relaxed in the fixed cell. Each of two unlike sites was calculated.", "No site between the atoms was calculated. Each relaxation kept its starting symmetry, so a lower form with less would have been missed. Zero-point motion and the entropy of vibrations are left out."], "values": {"replaces": "Si", "heat_of_solution_from_its_element_eV": 2.0, "chemical_potential_of_the_replaced_atom_for_that_heat_from_its_element_eV": -0.59, "heat_of_solution_at_saturation_eV": 2.0, "change_of_volume_Å3_per_solute_atom": 8.2}, "structure": {"cell": {"a": 6.508, "b": 3.631, "c": 4.99}, "sites": [["Ti", "4c", 0.1759, 0.25, 0.1284], ["Si", "4c", 0.044, 0.25, 0.6448]], "relaxed_in": "r²SCAN", "starting_structure": "a calculated one from the Materials Project"}, "ground_state": {"method": "r²SCAN", "program": "dft", "energy_above_hull_meV_per_atom": 0, "magnetic_order": "none"}, "notes_on_the_results": {"notes": ["Its heat of solution on Si is 2.00 eV, counted from fcc Ag (space group Fm-3m). That is for the growth of the host that favours the solute most, with a chemical potential, counted from the element at 0 K, of −0.59 eV for Si, in equilibrium with solid Ti₅Si₄ from the Materials Project. It would be 2.03 eV on Ti, in the growth that favours each. None of the compounds of Ag that were calculated would form first in that growth, so the heat at saturation is the same. The higher that is, the less dissolves.", "Relaxing moves the nearest atoms: 2 Si by under 0.01 Å on average; 7 Ti by 0.09 Å outwards on average. By the cell's stress and the host's bulk modulus, each atom of Ag would swell the crystal by 8.2 Å³, or 55% of a mean atom's volume. For the fixed cell's strain, 0.02 eV has been taken off its energy there. The Ag has next to no moment."]}, "run_times": {"this_property": ["Choice of a supercell: 2 s on 16 vCPUs (Intel Xeon).", "r²SCAN single point, 3 runs (8 atoms, 1,152 k-points): 18 to 19 s each on 4 vCPUs (AMD EPYC), summing to 55 s.", "r²SCAN single point, 4 runs (64 atoms): from 61 s (3×3×3 k-mesh, spin-polarised) to 2.4 min (144 k-points) on 16 vCPUs (AMD EPYC), summing to 6.5 min.", "r²SCAN relaxation in a fixed cell, 4 runs (64 atoms, 3×3×3 k-mesh): from 35 s (4 steps) to 57 s (5 steps) on 16 vCPUs (AMD EPYC), summing to 3.1 min.", "Together these used 2.6 vCPU-hours.", "Its runs, timed or not, include those on the perfect crystal, but not any shared ones behind its elements' energies and its competing phases."]}}